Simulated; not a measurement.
{"formula": "K2LiRhCl6", "space_group": "P-3m1", "property": "effective masses", "method": {"name": "r²SCAN+rVV10 without spin–orbit coupling or phonons, as the bare bands' conductivity masses, averaged over each edge's carriers at 300 K", "program": "Our DFT code and BoltzTraP2 26.3.1"}, "notes": ["A carrier's mass is the harmonic mean over directions.", "The distance to the next band is the least at one k-point, among the states within 0.1 eV of the edge.", "The remaining notes are on the crystal's structure and ground state.", "In our tests on compounds of Rh, Ir, Pd, Pt or Au with oxygen or a halogen, the gap in r²SCAN+rVV10 was typically 30 to 50% narrower than HSE06's, which may itself be too wide."], "caution": "Some of these results are doubtful; see the notes after them.", "structure": {"cell": {"a": 6.775, "c": 5.941}, "sites": [["K", "2d", "1/3", "2/3", 0.289], ["Li", "1a", 0, 0, 0], ["Rh", "1b", 0, 0, 0.5], ["Cl", "6i", 0.1626, 0.8374, 0.7311]], "relaxed_in": "r²SCAN+rVV10", "starting_structure": "a calculated one, made by putting other elements into a structure from the Materials Project or the Crystallography Open Database and relaxing it with the learned potential PET-OMat"}, "values": {"electron_mass_mₑ": 1.5, "electron_masses_by_direction_mₑ": {"in the ab plane": 1.0, "along c": 12}, "electron_density_of_states_mass_mₑ": 4.1, "effective_density_of_conduction_states_at_300_K_per_cm3": 2.1e+20, "conduction_bottom_at": "L", "distance_to_the_next_conduction_band_eV": 0.4, "hole_mass_mₑ": 3.6, "hole_masses_by_direction_mₑ": {"in the ab plane": 4.2, "along c": 2.8}, "hole_density_of_states_mass_mₑ": 7.0, "effective_density_of_valence_states_at_300_K_per_cm3": 4.6e+20, "valence_top_at": "M", "distance_to_the_next_valence_band_eV": 0.0}, "ground_state": {"method": "r²SCAN+rVV10", "program": "our DFT code", "energy_above_hull_meV_per_atom": 0, "magnetic_order": "none"}, "repeats": [{"of": "a calculation of effective masses", "report": ["Carrier masses, on the structure that our DFT code relaxed, by BoltzTraP2 on VASP's bands in r²SCAN+rVV10 without spin–orbit coupling, whose gap is 1.95 eV. They are averaged over the carriers in all of a band edge's valleys at 300 K, with one relaxation time.", "Electrons, whose edge lies at L: 1.03 mₑ in the ab plane and 11.7 along c, with a harmonic mean of 1.48. Their density-of-states mass, with all bands and valleys, is 4.10 mₑ. At the edge's own wavevector, the next band lies 0.60 eV higher. Among the states within 0.1 eV of the edge, that vertical distance falls to about 0.40 eV.", "Holes, whose edge lies at M: 4.25 mₑ in the ab plane and 2.78 along c, with a harmonic mean of 3.62. Their density-of-states mass, with all bands and valleys, is 7.01 mₑ. At the edge's own wavevector, the next band lies 0.25 eV lower. Among the states within 0.1 eV of the edge, that vertical distance falls to zero.", "Each run chooses its own uniform k-mesh, which here has 252 points, so part of any difference from another run may be the mesh's."], "run_times": {"this_calculation": ["BoltzTraP2, band interpolation and Boltzmann transport (10 atoms, 5 bands, 453 irreducible k-points): 7 s on 4 vCPUs (AMD EPYC)."]}}], "notes_on_the_results": {"notes": ["The gap of these bands, 1.95 eV, is well under HSE06's with spin–orbit coupling, 3.28, but HSE06 can overstate the gaps of such compounds, so either may be the nearer."], "on_the_method": {"known_error": "We have no test on bands as narrow as its holes', whose masses depend strongly on the functional, and whose real carriers often hop as small polarons."}}, "run_times": {"this_property": ["Our DFT code, r²SCAN+rVV10 single point with band energies (10 atoms, 48 k-points, bands at 37 k-points): 9 s on 4 vCPUs (AMD EPYC).", "Our DFT code, r²SCAN+rVV10 single point with band energies, 4 runs (10 atoms, 48 k-points): from 8 s (bands at 253 k-points) to 9 s (bands at 320 k-points) on 16 vCPUs (AMD EPYC), summing to 34 s.", "BoltzTraP2, band interpolation and Boltzmann transport (10 atoms, 5 bands, 453 irreducible k-points): 8 s on 4 vCPUs (AMD EPYC).", "Together these used 10 vCPU-minutes."]}}